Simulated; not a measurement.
{"formula": "La2Cu15Zn2", "space_group": "R-3m", "property": "optical response and colour of a metal", "method": {"name": "r²SCAN", "program": "dft", "known_error": "In our tests on 21 metals, its reflectance near 633 nm missed the measured one by 4 percentage points in the median, but by 19 to 28 in copper, TiN and AuAl₂, and in an earlier test by 38 in VN."}, "notes": ["The spectrum is that of independent particles, without local fields or spin–orbit coupling. The free electrons' damping isn't calculated, but taken as 0.1 eV. The transitions between bands are smeared by 0.1 eV, and their lifetimes, which would smooth peaks and dips, are left out.", "A reflectance is a flat surface's at normal incidence, and the colour is that of its mirror reflection in daylight. They and ε are means over polarisations. The film is free-standing and has that mean ε, and the sunlight is AM1.5G. The sphere is far smaller than the wavelength, and a value for a range is a mean over photon energy.", "r²SCAN puts the filled d bands of Cu too high, so any transitions from them begin too low, in a true metal by some tenths of an eV. r²SCAN misplaces the f levels of La, so the transitions from or to them are unreliable.", "The lowest plasmon is taken as the first energy at which ε₁ rises through zero with an ε₂ under 2, or under 5 if that zero is sharp. The strongest peak of energy loss can lie far higher. Over 8 eV ε₁ often grazes zero, so the plasmon can be many eV wide, and another zero could have counted. Its energy hasn't been tested against measurement."], "values": {"unscreened_plasma_energy_of_free_electrons_eV": 3.67, "least_unscreened_plasma_energy_over_polarisations_eV": 3.45, "polarisation_of_plasmon_and_onset": "along c", "lowest_plasmon_eV": 11.09, "interband_onset_eV": null, "reflectance_percent": {"450 nm": 55, "550 nm": 62, "633 nm": 70, "650 nm": 73}, "permittivity_at_633_nm": {"ε1": -12, "ε2": 12}, "interband_ε2": {"0.5 eV": 144, "0.75 eV": 78, "1 eV": 55, "1.25 eV": 34, "1.5 eV": 21, "2 eV": 11, "3 eV": 10, "5 eV": 5.7}, "plasmonic_quality_−ε1/ε2_at_633_nm": 1.0, "colour_CIELAB": {"L*": 83, "a*": 3, "b*": 6, "C*": 7}, "sunlight_absorbed_by_an_opaque_piece_percent": 27, "daylight_through_a_10_nm_film_percent": 32, "width_of_hyperbolic_range_eV": 0.0, "absorption_of_a_small_sphere_in_water_um2_per_um3": {"400 to 700 nm": 21, "700 to 1350 nm": 2.8}, "mean_interband_ε2_from_800_to_2500_nm": 59}, "structure": {"cell": {"a": 8.611, "c": 12.644}, "sites": [["La", "6c", 0, 0, 0.3499], ["Cu", "9d", 0.5, 0, 0.5], ["Cu", "18f", 0.2916, 0, 0], ["Cu", "18h", 0.1638, 0.8362, 0.1776], ["Zn", "6c", 0, 0, 0.0993]], "relaxed_in": "r²SCAN", "starting_structure": "a calculated one from the Alexandria database"}, "ground_state": {"method": "r²SCAN", "program": "dft", "energy_above_hull_meV_per_atom": 32, "magnetic_order": "none"}, "notes_on_the_results": {"notes": ["The free electrons' plasma energy is 3.67 eV (3.5 across c and 4.1 along c). The plasmon is given for light polarised along c, where the crystal conducts best. With the transitions between bands, the lowest plasmon lies at 11.09 eV, where that polarisation's ε₁ rises through zero and ε₂, with the free electrons' part, is 1.5.", "For light polarised along c, the ε₂ of the transitions between bands is already over 1 at 0.3 eV, the lowest energy that is looked at, so no onset is given. A clear window, in which it stays under 1 just above the plasmon, is looked for only where the plasmon lies under 5 eV.", "At 633 nm, depending on the polarisation, it reflects 69% across c and 72% along c, a contrast of 3 points.", "The absorption of a small sphere of it in water has no strong, clear peak between 0.5 and 5 eV, but rises to 86 μm² per μm³ by 5 eV. The sphere's plasmon needs ε₁ near −3.5 and a small ε₂."]}, "run_times": {"this_property": ["r²SCAN single point with independent-particle optics (19 atoms, 256 k-points, 275 bands, k·p interpolation between the k-points): 5.1 min on 4 vCPUs (Intel Xeon)."]}}